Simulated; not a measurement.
{"formula": "Pb3TiO5", "space_group": "P2_1", "property": "refractive index and optical absorption", "method": {"name": "r²SCAN by independent particles, moved to HSE06's gap, without excitons, local fields, phonons or spin–orbit coupling", "program": "dft", "known_error": "In our tests on 54 crystals with direct gaps over 1.2 eV, it missed the refractive index measured below the gap by 3% on average, while Abbe numbers were about a quarter too high, and absorption near the edge was often only half the measured."}, "notes": ["If p, d or f levels of Pb form a band edge, spin–orbit coupling mixes them, which can brighten a weak or forbidden transition, though not one that parity forbids, and can shrink the spread between polarisations.", "The onsets share the error of HSE06's gap. In our tests on 25 oxides of early transition metals to which it gave 2 to 4 eV, HSE06 missed the measured gap, mostly an edge of absorption, by 0.4 eV on average, and was usually too wide.", "Coordinates of k are in the reciprocal axes of the conventional cell.", "The remaining notes are on the crystal's structure and ground state.", "In a wide-gap oxide of Ti, V, Nb, Ta, Mo or W, the gap in r²SCAN is typically 0 to 15% below the measured edge of absorption, by our tests.", "With spin–orbit coupling a gap in r²SCAN is usually too narrow, so it needn't be nearer the real one than the gap without."], "caution": "Some of these results are doubtful; see the notes after them.", "structure": {"cell": {"a": 5.459, "b": 10.56, "c": 5.65, "beta": 93.63}, "sites": [["Pb", "2a", 0.0222, 0, 0.0096], ["Pb", "2a", 0.0091, 0.2711, 0.5024], ["Pb", "2a", 0.4727, 0.5167, 0.5488], ["Ti", "2a", 0.4714, 0.2793, 0.0465], ["O", "2a", 0.1436, 0.9558, 0.3947], ["O", "2a", 0.2014, 0.8154, 0.9011], ["O", "2a", 0.3266, 0.3598, 0.7862], ["O", "2a", 0.3191, 0.3471, 0.2959], ["O", "2a", 0.4117, 0.1117, 0.0399]], "relaxed_in": "r²SCAN", "starting_structure": "a calculated one from the Open Quantum Materials Database"}, "values": {"refractive_index_at_long_wavelengths": 2.23, "electronic_permittivity": 4.97, "refractive_index_at_589_nm": 2.32, "refractive_index_at_589_nm_by_polarisation": {"at 24° from c": 2.27, "at 27° from a": 2.35, "along b": 2.35}, "birefringence_at_long_wavelengths": 0.063, "birefringence_at_589_nm": 0.074, "abbe_number": 18, "onset_of_direct_absorption_at_1_per_μm_eV": 3.88, "onset_above_band_gap_eV": 0.32, "onset_of_direct_absorption_at_10_per_μm_eV": 4.12, "direct_absorption_at_589_nm_per_μm": 0, "efficiency_of_an_ideal_solar_cell_0.5_μm_thick_by_direct_absorption_percent": 0.1}, "ground_state": {"method": "r²SCAN", "program": "dft", "energy_above_hull_meV_per_atom": 32, "magnetic_order": "none"}, "notes_on_the_results": {"notes": ["Every transition is moved up by 0.55 eV, which makes the least direct gap 3.81 eV, as in HSE06. The band gap in HSE06 is 3.56 eV, and without phonons nothing is absorbed between the two.", "The transition across r²SCAN's least direct gap, at a point near k = (0.2, 0, 0.33), is weak: its Kane energy 2|p|²/m is 0.04 eV, as a mean over polarisations. The first transition at that point whose mean Kane energy is 1 eV or more lies 1.35 eV higher.", "Some polarisation reaches 1 per μm at 3.86 eV, and at 4.04 eV all of them do, a spread of 0.18 eV. The first polarisation lies along b and the last at 22° from c, 90° apart.", "Up to 11 eV, the mean ε₂, smoothed, has a peak of 7.4 at 6.3 eV.", "Spin–orbit coupling, which is left out, narrows the least direct gap by 0.20 eV, and may move the onsets by as much."]}, "run_times": {"this_property": ["HSE06 single point with band energies (18 atoms, 18 k-points, bands at 6 k-points): 30 s on 16 vCPUs (AMD EPYC).", "r²SCAN single point with independent-particle optics, 2 runs (18 atoms, 60 k-points): 53 s (1 k-point for the optics, 42 empty bands) and 10 min (75 empty bands) on 4 vCPUs (AMD EPYC).", "Together these used 53 vCPU-minutes."]}}